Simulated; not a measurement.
{"title": "A matched pair for the selective deposition of HfO₂: HfCl₄, with SiMe₃(NMe₂) as the inhibitor, on Cu(111) and on hydroxylated cristobalite", "precursor": "HfCl₄ [hafnium tetrachloride]", "inhibitor": "SiMe₃(NMe₂) [(dimethylamino)trimethylsilane]", "series": ["Selective deposition: HfCl₄ [hafnium tetrachloride], after SiMe₃(NMe₂) [(dimethylamino)trimethylsilane], on two surfaces. The first is bare Cu(111), and the second is each member in turn"], "method": "Plane-wave PAW DFT, on periodic slabs. Learned potentials quenched any glass and proposed the poses and paths, and r²SCAN+rVV10 refined the lowest, so it gives the structures, bond lengths and charges. The other functionals' energies are single points on those structures, with hybrids only where the slab has a gap. A lower pose or path may exist, and only a few sorts of first reaction were searched. On a layer those were up to three sorts at what is left of the surface, and one attack on the inhibitor.", "known_errors": "Such calculations failed our test of whether they predict a measured selectivity. A kinetic rule, which we fixed beforehand, turned their energies into a call of growth on one surface, on the other, or with no selectivity. It was right for 22 of 50 published cases (44%), where always saying “no selectivity” is right for 25. Of the 25 selective cases it got 6 and had 3 backwards, and it called 9 of the other 25 selective. Where all the functionals agreed it was right for 19 of 38. On 24 further cases it got 11, as does that same guess. This tests the slabs, the energies and that rule together, and says nothing of any one energy's accuracy. The simpler comparisons of rates that are given here weren't tested themselves, and neither they nor the methods' agreement should be read as a forecast of whether or where a film grows. Each surface is one small, ideal patch, which is taken to stay as it is. A rate is that of the most reactive site that was found, however scarce, so a face with few such sites can seem as reactive as one with many. Steps, grain boundaries, dirt, later reactions, the precursor's decomposition in the gas and the growth of nuclei are left out, so a ratio of first steps' rates isn't a film's selectivity. This method's transition states missed our check against measurements: r²SCAN+rVV10 put 18 of 19, mostly of small molecules on silicon and metals, lower against the gas than experiments do, and was off by 0.38 eV on average (76% of their mean size, or 3.7 decades in a rate at 250 °C), and rev-vdW-DF2 by 0.30 eV (59%). A second check judged r²SCAN+rVV10's mean errors by pass marks that we fixed beforehand. Its measurements are mostly of small molecules, and its desorptions mostly of weakly bound ones, near 200 K. The 55 free-energy barriers to desorption from metals were 22% off, mostly too high, which passes, but is no better than guessing one value for all (rev-vdW-DF2 was 30% off, mostly too low, and misses). Without Au and Ag r²SCAN+rVV10's error is 32%, which would miss. The 31 on bare oxides and graphite were 18% off, which passes (rev-vdW-DF2 was 29% off, and misses). The 20 prefactors of desorption were 1.5 decades off, mostly too high, which only just passes, but is no better than guessing one value for all. The 16 free-energy barriers to a first reaction on metals were 26% off, mostly too low, which misses (rev-vdW-DF2 was 26% off, mostly too low, and misses). The 14 free-energy barriers to a layer's decomposition on metals were 51% off, mostly too high, which misses, and is no better than guessing one value for all (rev-vdW-DF2 was 50% off, and misses). The worst was four times too high, in a perfect layer that left its fragments no free site, and 3 more layers gave no value. The 10 chances that a precursor reacts at a collision were 4.2 decades off, too high in 8, which misses, and is no better than guessing one value for all (rev-vdW-DF2 was 4.0 decades off, too high in 8, and misses). About half of those references are our estimates from the dose that saturates a face, whereas the calculation is for its best site. The 12 chances that H₂ or CH₄ reacts at a collision with a metal were 1.6 decades off, too high in 12, which passes (rev-vdW-DF2 was 1.0 decades off, too high in 10, and passes). The 43 full layers' densities were 27% off, which misses. On metals the outcome was right for 42 of 43 molecules that react on heating, and 18 of 27 that leave whole, which misses. Another 5 of its slowest cases hadn't ended. No rate was checked for a precursor of Mo, Ru or Hf, on a native oxide, or for any precursor on a layer.", "definitions": "Energies are electronic ones, in eV, with no zero-point term. A binding energy, a top and a reaction energy count from the surface and the molecule apart, and are negative where they lie lower. A reaction's top is its highest saddle, or what stands in for one, and its products may lie higher still. Its barrier is that top above the whole molecule's bound state, as it's given. No barrier was searched between that state and the gas or a path's start, so the desorption barrier is taken as the binding's size. A reaction's values are those of the site where its path was followed, and its product may lie lower at another. A table of the fastest reaction's rates takes each method's own fastest at each temperature. But on a layer each reaction's way in from the gas was followed too, and gives the top where it's the harder step. A layer's loss counts from the intact layer, with any co-reactant apart. It's that of one of the better-held molecules, so a weaker one may go sooner, and the last ones later. A method that has no value for it is given r²SCAN+rVV10's in the fates. Those and the uptakes are a freshly dosed layer's, before any co-reactant. A star marks what is bound to the surface, and ·H a molecule or ligand that has taken up a hydrogen.", "rates": {"about": "Rates are by transition-state theory, from each named method's energies on r²SCAN+rVV10's structures, with a value for each temperature. The spread is the range of the methods' logarithms. rev-vdW-DF2 and optB88-vdW are close kin, so their agreement shows little. Gases are ideal, with their translation, rigid rotation, symmetry number and spin. Calculated vibrations are r²SCAN+rVV10's harmonic ones, of the whole molecule and of the surface's light atoms that it engages. A small imaginary one counts as real, and any under 50 cm⁻¹ is raised to that. Vibrations from the clean face are r²SCAN+rVV10's harmonic ones for the same sort of state without the inhibitor, so they leave out any entropy that crowding takes. Estimated vibrations come from a rule of ours, which turns a gas's rigid motions into soft vibrations and is fitted to calculated ones, so their prefactors are only typical ones. On 919 calculated states, most of them outside that fit, it misses the free energy's thermal part by 12% on average (about 13-fold in a rate at 280 °C), and by far more with bulky ligands, so it's shifted to match a like calculated state where there is one. Every site is taken to cover 0.2 nm², to match the calculated one, to ignore its neighbours and to trap each molecule that strikes it while it's empty. Desorption follows from that by detailed balance. “At once” marks a constant over kT/h, about 10¹³ s⁻¹, where this theory fails and no spread is given. A reaction's rate is how fast an unreacted site is converted for good, if that were its only reaction. A product can fall back until its by-product leaves, or until a further step uses it up, which is assumed to take a second. Only the time that a site spends unreacted is counted, so a rate can exceed that step's. A layer's group that leaves as a molecule counts as lost only once it's in the gas. An H atom that splits off an arriving molecule on a metal is assumed not to return. The rate includes the wait for a molecule, so it can't exceed the collisions, and methods that all reach that limit may still differ on the barrier. Tunnelling, other conformers and a weakly bound molecule's free gliding are left out, so the spread isn't the whole error. These are single steps on an ideal face, and not rates of growth.", "celsius": [150, 250, 350], "pressures_Pa": {"precursor": 10, "inhibitor": 100}}, "surfaces": {"Cu(111)": {"is": "bare Cu(111)", "work_function_eV": {"r²SCAN+rVV10": 4.93}}, "hydroxylated cristobalite": {"is": "α-cristobalite SiO₂(101) with 4.9 single silanols per nm²", "slab's_band_edges_from_the_vacuum_eV": {"r²SCAN+rVV10": {"highest_filled": -8.31, "lowest_empty": -1.59}, "HSE06-D3(BJ)": {"highest_filled": -9.17, "lowest_empty": -1.4}}}}, "precursor_on_the_clean_surfaces": {"Cu(111)": {"cell": "0.88 nm², 64 atoms before the gas, 4×4 k-points and 510 eV", "whole_molecule": {"held_by": "4 bonds between its Hf and the face's Cu and 3 bonds between its Cl and the face's Cu", "shortest_distances_Å": {"its Hf to the face's Cu": 2.51, "its Cl to the face's Cu": 2.43}, "its_most_stretched_bond": "Hf–Cl, by 8%", "bader_charge_of_the_bound_molecule_e": -0.3, "binding_energy_eV": {"r²SCAN+rVV10": -1.24, "rev-vdW-DF2": -0.72, "optB88-vdW": -0.78, "spread": "0.52 eV (42%)"}, "vibrations": "calculated", "desorption": {"log10_prefactor_per_second_at_250_C": 16.5, "log10_rate_constant_per_second": {"r²SCAN+rVV10": [3.0, 5.6, 7.4], "rev-vdW-DF2": [9.2, 10.6, 11.6], "optB88-vdW": [8.5, 10.1, 11.1], "spread": [6.2, 5.0, 4.2]}}}, "fastest_reaction_by_r²SCAN+rVV10_at_250_C": {"equation": "HfCl₄ → HfCl₃* + Cl*", "doubts": ["Some of these results are doubtful; see the notes after them."], "sort": "scission of its Hf–Cl bond", "lengths_at_its_top_Å": {"Hf–Cl, parting": 2.95}, "bader_charge_of_the_gas's_atoms_at_its_end_e": -0.21, "reaction_energy_eV": {"r²SCAN+rVV10": -1.19, "rev-vdW-DF2": -0.71, "optB88-vdW": -0.77, "spread": "0.48 eV (40%)"}, "vibrations": "calculated", "log10_prefactor_per_second_at_250_C": 12.8, "notes_on_the_results": {"doubts": ["By r²SCAN+rVV10 at 250 °C its product mostly falls back, so its rate rests on the assumed further step, and would be higher if that is quicker, as when its parts move apart on the metal or one of them desorbs."]}}}, "hydroxylated cristobalite": {"cell": "1.63 nm², 112 atoms before the gas, 1×1 k-points and 540 eV", "whole_molecule": {"held_by": "2 bonds between its Hf and the face's O and 3 hydrogen bonds between its Cl and the face's H", "shortest_distances_Å": {"its Hf to the face's O": 2.27, "its Cl to the face's H": 2.17}, "its_most_stretched_bond": "Hf–Cl, by 5%", "bader_charge_of_the_bound_molecule_e": -0.02, "binding_energy_eV": {"r²SCAN+rVV10": -1.19, "rev-vdW-DF2": -0.92, "optB88-vdW": -1.13, "HSE06-D3(BJ)": -1.22, "ωB97M-V": -1.25, "spread": "0.33 eV (28%)"}, "vibrations": "calculated", "desorption": {"log10_prefactor_per_second_at_250_C": 17.9, "log10_rate_constant_per_second": {"r²SCAN+rVV10": [4.8, 7.3, 9.0], "rev-vdW-DF2": [7.9, 9.9, 11.1], "optB88-vdW": [5.5, 7.9, 9.5], "HSE06-D3(BJ)": [4.4, 7.0, 8.7], "ωB97M-V": [4.1, 6.8, 8.5], "spread": [3.8, 3.1, 2.6]}}}, "fastest_reaction_by_r²SCAN+rVV10_at_250_C": {"equation": "O–H* + HfCl₄ → O–HfCl₃* + HCl", "sort": "exchange of its Cl with the face's O–H", "lengths_at_its_top_Å": {"O–H, parting": 1.25, "H–Cl, forming": 1.52, "Hf–O, forming": 1.9}, "reaction_energy_with_the_by_product_in_the_gas_eV": {"r²SCAN+rVV10": -0.47, "rev-vdW-DF2": -0.35, "optB88-vdW": -0.5, "HSE06-D3(BJ)": -0.59, "ωB97M-V": -0.56, "spread": "0.24 eV (51%)"}, "the_same_with_the_product_settled_to_a_lower_form_which_the_rates_do_not_use_eV": {"r²SCAN+rVV10": -0.61, "rev-vdW-DF2": -0.48, "optB88-vdW": -0.64, "HSE06-D3(BJ)": -0.7, "ωB97M-V": -0.71, "spread": "0.23 eV (38%)"}, "desorption_barrier_of_the_by_product_eV": {"r²SCAN+rVV10": 0.34, "rev-vdW-DF2": 0.31, "optB88-vdW": 0.35, "HSE06-D3(BJ)": 0.34, "ωB97M-V": 0.23, "spread": "0.12 eV (35%)"}, "vibrations": "calculated", "log10_prefactor_per_second_at_250_C": 12.9}}}, "inhibitor_on_the_clean_surfaces": {"Cu(111)": {"cell": "0.88 nm², 64 atoms before the gas, 4×4 k-points and 510 eV", "whole_molecule": {"held_by": "no bond or hydrogen bond, going by distances", "shortest_distances_Å": {"its N to the face's Cu": 2.36}, "its_most_stretched_bond": "Si–N, by 4%", "bader_charge_of_the_bound_molecule_e": 0.0, "binding_energy_eV": {"r²SCAN+rVV10": -0.93, "rev-vdW-DF2": -0.66, "optB88-vdW": -0.81, "spread": "0.27 eV (29%)"}, "vibrations": "calculated", "desorption": {"log10_prefactor_per_second_at_250_C": 18.0, "log10_rate_constant_per_second": {"r²SCAN+rVV10": [7.8, 9.7, 11.0], "rev-vdW-DF2": [11.0, 12.4, "at once"], "optB88-vdW": [9.2, 10.9, 12.0], "spread": [3.2, 2.7, null]}}}, "fastest_reaction_by_r²SCAN+rVV10_at_250_C": {"equation": "SiMe₃(NMe₂) → C₅H₁₄NSi* + H*, by C–H scission", "doubts": ["Some of these results are doubtful; see the notes after them."], "sort": "scission of one of its C–H bonds", "lengths_at_its_top_Å": {"C–H, parting": 2.1}, "bader_charge_of_the_gas's_atoms_at_its_end_e": -0.26, "reaction_energy_eV": {"r²SCAN+rVV10": -0.37, "rev-vdW-DF2": -0.09, "optB88-vdW": -0.17, "spread": "0.28 eV (76%)"}, "vibrations": "calculated", "log10_prefactor_per_second_at_250_C": 13.2, "notes_on_the_results": {"doubts": ["By r²SCAN+rVV10 at 250 °C its H could return within a second, so its rate holds only if that H is carried off."]}}, "other_reactions": [{"equation": "SiMe₃(NMe₂) → SiMe₃* + NMe₂*", "r²SCAN+rVV10": {"reaction_energy_eV": -0.45}}]}, "hydroxylated cristobalite": {"cell": "1.63 nm², 112 atoms before the gas, 1×1 k-points and 540 eV", "whole_molecule": {"held_by": "1 hydrogen bond between its N and the face's H", "shortest_distances_Å": {"its N to the face's H": 1.57}, "bader_charge_of_the_bound_molecule_e": 0.11, "binding_energy_eV": {"r²SCAN+rVV10": -1.02, "rev-vdW-DF2": -0.97, "optB88-vdW": -1.18, "HSE06-D3(BJ)": -1.05, "ωB97M-V": -0.98, "spread": "0.21 eV (21%)"}, "vibrations": "calculated", "desorption": {"log10_prefactor_per_second_at_250_C": 18.1, "log10_rate_constant_per_second": {"r²SCAN+rVV10": [6.9, 9.1, 10.5], "rev-vdW-DF2": [7.6, 9.6, 10.9], "optB88-vdW": [5.0, 7.5, 9.2], "HSE06-D3(BJ)": [6.6, 8.8, 10.3], "ωB97M-V": [7.5, 9.5, 10.9], "spread": [2.6, 2.1, 1.7]}}}, "fastest_reaction_by_r²SCAN+rVV10_at_250_C": {"equation": "O–H* + SiMe₃(NMe₂) → O–SiMe₃* + HNMe₂", "sort": "exchange of its NMe₂ with the face's O–H", "lengths_at_its_top_Å": {"O–H, parting": 2.14, "H–N, forming": 1.02, "Si–O, forming": 2.27}, "reaction_energy_with_the_by_product_in_the_gas_eV": {"r²SCAN+rVV10": -0.92, "rev-vdW-DF2": -0.83, "optB88-vdW": -0.96, "HSE06-D3(BJ)": -1.0, "ωB97M-V": -0.92, "spread": "0.17 eV (18%)"}, "desorption_barrier_of_the_by_product_eV": {"r²SCAN+rVV10": 0.31, "rev-vdW-DF2": 0.23, "optB88-vdW": 0.36, "HSE06-D3(BJ)": 0.28, "ωB97M-V": 0.33, "spread": "0.13 eV (42%)"}, "vibrations": "calculated", "log10_prefactor_per_second_at_250_C": 11.4}}}, "inhibitor_layers": {"Cu(111)": {"form": "a layer of SiC₅H₁₄N from SiMe₃(NMe₂), held by C–Cu bonds (SiMe₃(NMe₂) → SiC₅H₁₄N* + ½ H₂)", "height_Å": 6.2, "bonds_to_the_face": {"C–Cu": {"for_each_molecule": 1.5, "mean_Å": 2.17}, "N–Cu": {"for_each_molecule": 0.2, "mean_Å": 2.19}}, "share_of_the_face_hidden_from_above": 0.98, "widest_opening_from_above_Å": 0.5, "widest_opening_with_one_missing_Å": 5.2, "energy_of_adding_the_first_eV": {"r²SCAN+rVV10": -0.1, "rev-vdW-DF2": 0.21, "optB88-vdW": 0.15, "spread": "0.31 eV (310%)"}, "notes_on_the_results": {"doubts": ["By r²SCAN+rVV10 this form wouldn't be taken up in 100 s at 100 Pa and then stay for a second, between 100 and 300 °C, so the layer may not form.", "At 200 °C, with the inhibitor at 100 Pa and what it gives off at 0.1 Pa, this layer's free energy is about 2.2 eV a cell above that of the clean face, by r²SCAN+rVV10 and a lone molecule's thermal terms. So it would fill only with more of the inhibitor, or less of that gas."]}}, "hydroxylated cristobalite": {"form": "a layer of SiC₃H₉ from SiMe₃(NMe₂), held by Si–O bonds, in place of some of the face's H (SiMe₃(NMe₂) + H* → SiC₃H₉* + C₂H₇N)", "molecules_in_the_cell": 4, "molecules_per_nm2": 2.5, "height_Å": 3.4, "bonds_to_the_face": {"Si–O": {"for_each_molecule": 1.0, "mean_Å": 1.67}}, "share_of_the_face_hidden_from_above": 0.76, "widest_opening_from_above_Å": 2.5, "widest_opening_with_one_missing_Å": 5.7, "face's_protons_left_in_the_cell": {"O–H": 4}, "energy_of_adding_the_first_eV": {"r²SCAN+rVV10": -1.01, "rev-vdW-DF2": -0.94, "optB88-vdW": -1.08, "HSE06-D3(BJ)": -1.1, "ωB97M-V": -1.03, "spread": "0.16 eV (16%)"}, "loss_by_heat": {"equation": "C₃H₉OSi* + H* → C₃H₁₀OSi", "reaction_energy_with_the_by_product_in_the_gas_eV": {"r²SCAN+rVV10": 5.28, "rev-vdW-DF2": 4.84, "optB88-vdW": 5.2, "HSE06-D3(BJ)": 5.39, "ωB97M-V": 5.31, "spread": "0.55 eV (10%)"}, "vibrations": "calculated", "log10_rate_per_molecule_per_second": {"r²SCAN+rVV10": [-43.0, -31.3, -23.3], "rev-vdW-DF2": [-37.7, -27.0, -19.7], "optB88-vdW": [-42.1, -30.5, -22.7], "HSE06-D3(BJ)": [-44.3, -32.3, -24.2], "ωB97M-V": [-43.3, -31.5, -23.5], "spread": [6.6, 5.3, 4.5]}, "notes_on_the_results": {"doubts": ["Its energy rises all the way to its products, with no transition state."]}}}}, "precursor_on_a_full_layer": {"Cu(111)": "It wasn't calculated, since this layer isn't shown to stay at any of these temperatures, by any of the methods.", "hydroxylated cristobalite": {"cell": "1.63 nm², with 160 atoms in the slab and its layer, 1×1 k-points and a cutoff of 540 eV", "whole_molecule": {"held_by": "no bond or hydrogen bond, going by distances", "shortest_distances_Å": {"its Hf to an inhibitor's H": 2.95}, "height_of_its_Hf_above_the_undisturbed_layer's_highest_heavy_atom_Å": 2.1, "bader_charge_of_the_bound_molecule_e": 0.0, "binding_energy_eV": {"r²SCAN+rVV10": -0.38, "rev-vdW-DF2": -0.32, "optB88-vdW": -0.51, "HSE06-D3(BJ)": -0.5, "ωB97M-V": -0.42, "spread": "0.19 eV (50%)"}, "vibrations": "estimated", "desorption": {"log10_rate_constant_per_second": {"r²SCAN+rVV10": ["at once", "at once", "at once"], "rev-vdW-DF2": ["at once", "at once", "at once"], "optB88-vdW": [11.7, 12.7, "at once"], "HSE06-D3(BJ)": [11.9, 12.8, "at once"], "ωB97M-V": [12.7, "at once", "at once"]}}}, "other_reactions": [{"equation": "O–[C₃H₉Si]* + HfCl₄ → O–HfCl₃* + [C₃H₉Si]Cl, where the inhibitor's group is in square brackets", "r²SCAN+rVV10": {"reaction_energy_with_the_by_product_in_the_gas_eV": -0.29}, "notes_on_the_results": {"doubts": ["In the learned potential its products didn't keep the equation's bonds while they lay together on the surface, so only their energy apart is given."]}}]}}, "precursor_on_a_layer_with_one_molecule_missing": {"Cu(111)": "It wasn't calculated, since this layer isn't shown to stay at any of these temperatures, by any of the methods.", "hydroxylated cristobalite": {"cell": "1.63 nm², with 148 atoms in the slab and its layer, 1×1 k-points and a cutoff of 540 eV", "whole_molecule": {"held_by": "bonding of its Hf to the face's O and hydrogen bonding of its Cl to the face's H", "shortest_distances_Å": {"its Cl to the face's H": 2.58, "its Hf to the face's O": 2.32}, "height_of_its_Hf_above_the_undisturbed_layer's_highest_heavy_atom_Å": -0.6, "bader_charge_of_the_bound_molecule_e": -0.03, "binding_energy_eV": {"r²SCAN+rVV10": -1.13, "rev-vdW-DF2": -0.9, "optB88-vdW": -1.2, "HSE06-D3(BJ)": -1.23, "ωB97M-V": -1.22, "spread": "0.33 eV (29%)"}, "vibrations": "estimated", "desorption": {"log10_prefactor_per_second_at_250_C": 18.1, "log10_rate_constant_per_second": {"r²SCAN+rVV10": [4.6, 7.2, 8.9], "rev-vdW-DF2": [7.3, 9.4, 10.8], "optB88-vdW": [3.8, 6.5, 8.4], "HSE06-D3(BJ)": [3.4, 6.2, 8.1], "ωB97M-V": [3.4, 6.3, 8.2], "spread": [3.9, 3.2, 2.7]}}}, "other_reactions": [{"equation": "O–[C₃H₉Si]* + HfCl₄ → O–HfCl₃* + [C₃H₉Si]Cl, where the inhibitor's group is in square brackets", "r²SCAN+rVV10": {"reaction_energy_with_the_by_product_in_the_gas_eV": -0.17}}]}}, "comparison": {"about": "These are calculated steps on ideal slabs, and no forecast of whether or where a film grows, even where the methods agree. A rule that we built on such steps called 22 of 50 published cases of selective deposition rightly (44%), where always saying “no selectivity” gets 25. What follows comes from the same states as the rates above. The precursor's uptake is how often an empty site gains it for at least a second. Where the bound molecule stays that long, every collision is assumed to count, less any that a calculated saddle before that state turns back. Otherwise it's the collisions times the chance of its likeliest reaction that leaves its central atom there. It has a range where a product can fall back or carry that atom off, or where the whole molecule, if it ignored its neighbours, would fill most sites but leaves within a second, as the further step that uses that state up takes a second or no time. Where r²SCAN+rVV10 has a by-product leave within that second, its calculated exit is the further step, and gives no range. By our own criterion the inhibitor stays where a lone molecule takes the layer's form within 100 s at 100 Pa, and then can't return to the gas within a second. A form that loses an H to a metal, or an acidic one to a bare metallic nitride's N or a metal's adsorbed O (whose hop to the metal is assumed), stays instead unless it's over 0.2 eV uphill in free energy, with that H adsorbed or gone as H₂ at 0.1 Pa, and always where we lack the H's energy. The layer is then taken to be complete, unless heat removes one of its molecules, or takes one over the top of a scission on a metal (other than a β hydrogen's), within a second, which may only thin it, and the precursor then has no rate. Nor has it where a form that wouldn't last crosses such a top, or loses one of two fragments other than H, sooner than it returns to the gas. Otherwise, where no form stays the surface is taken to be clean, though a few molecules may still break there, and where only another form does, whose layer wasn't calculated, the precursor has no rate. A layer is full by our own cut-off on what a further molecule gains, and a missing molecule's site is as it was before the inhibitor came. Further bonds, cross-links and reactions of a molecule's leftover ligands are left out, and only a few sorts of loss were searched. A form that has given off a by-product is assumed not to return, though on a hydroxylated oxide it might, by taking a neighbouring OH's proton.", "the_inhibitor's_fate": {"Cu(111)": {"r²SCAN+rVV10": ["doesn't stay", "doesn't stay", "doesn't stay"], "rev-vdW-DF2": ["doesn't stay", "doesn't stay", "doesn't stay"], "optB88-vdW": ["doesn't stay", "doesn't stay", "doesn't stay"]}, "hydroxylated cristobalite": {"r²SCAN+rVV10": ["stays", "stays", "stays"], "rev-vdW-DF2": ["stays", "stays", "stays"], "optB88-vdW": ["stays", "stays", "stays"], "HSE06-D3(BJ)": ["stays", "stays", "stays"], "ωB97M-V": ["stays", "stays", "stays"]}}, "log10_of_the_precursor's_uptake_on_Cu(111)_over_that_on_hydroxylated cristobalite": {"without the inhibitor": {"r²SCAN+rVV10": ["-3.0 to 0.0", "-5.5 to 0.0", "-7.2 to 0.0"], "rev-vdW-DF2": ["-8.8 to 0.0", "-10.2 to 0.0", "-10.9 to 0.1"], "optB88-vdW": ["-8.1 to 0.0", "-9.6 to 0.0", "-10.6 to 0.0"], "spread": [5.8, 4.7, 3.7]}}, "at_250_C": {"the inhibitor": "By r²SCAN+rVV10, on Cu(111) the inhibitor doesn't stay, and on hydroxylated cristobalite it stays. On hydroxylated cristobalite one more molecule would still lower the free energy, by about 0.4 eV, so a real layer may be denser, and may block better. On hydroxylated cristobalite no rate is given for the layer's loss by H₂O.", "without the inhibitor": "By r²SCAN+rVV10, on Cu(111) the precursor is taken up by reacting (HfCl₄ → HfCl₃* + Cl*), at about 10^-1 s⁻¹, or at about 10^4 s⁻¹ if that product, which can fall back, is used up at once. On hydroxylated cristobalite the precursor is taken up by reacting (O–H* + HfCl₄ → O–HfCl₃* + HCl), at about 10^4 s⁻¹. On hydroxylated cristobalite part of that reaction's way has no calculated top, so the rate may be too high. Its calculated uptake is left undecided between the two by all 3 methods."}}, "run_times": {"about": "Measured hours of all the calculations that this pair draws on, most of which other records share. A card is a GPU.", "programs": ["dft", "dft", "PET-MAD-S 1.6.0", "dft-python", "simple-dftd3 1.7"], "r²SCAN+rVV10": {"core_hours": 597.59}, "rev-vdW-DF2": {"core_hours": 67.14}, "optB88-vdW": {"core_hours": 58.34}, "HSE06-D3(BJ)": {"core_hours": 48.36, "card_hours": 0.01}, "ωB97M-V": {"core_hours": 227.66, "card_hours": 0.02}, "searches, and other runs": {"core_hours": 303.2, "card_hours": 0.16}}}